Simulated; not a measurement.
{"material": "amorphous SiO₂/largely crystalline HfO₂ with an oxide layer of 75% Dy and 25% Sc", "family": "dipole layers between amorphous silica and largely crystalline hafnia", "design": {"dopant": "Sc", "codopant": "Dy", "share": 75}, "added_cations_1e14_per_cm2": {"Dy": 5.44, "Sc": 1.81}, "method": "Learned potentials made this structure. NEP89 quenched the two films, and PET-MAD relaxed them, and then, with every mass set to 25 u, melted the middle of the stack at 5000 K, held it at 3200 K for 4.5 ps, cooled it to 1400 K in 9 ps and then to 100 K, and relaxed it. r²SCAN in our DFT code at 500 eV (PAW, Γ point, dipole correction) then relaxed it for up to 12 steps, towards 0.12 eV/Å. Atoms tagged 0 stayed where the potentials put them, and those tagged 2 moved as one body. The undoped stacks' and crystalline oxides' values were calculated beforehand in our DFT code, with the same PAW files. A threshold shift is the vacuum step of a blank, which is the same stack with a layer of HfO₂, less this stack's. The learned potential is poor for open 4f shells, so it melted Y in place of Dy, and only the DFT relaxation tells the two apart. There Dy is trivalent, with its 4f electrons held in the core, so their levels are left out of the gap.", "check_against_measurements": "This method missed its check: for six elements, differences between mean shifts were 0.32 V off, where 0.25 was allowed and predicting no change gives 0.44. That supports a large change's direction, and not its size. The other quantities are unchecked. Measured with Dy alone, in other stacks: about −0.25 V from a 1 nm cap, of which an unknown share reached the interface (Van Elshocht et al., Journal of Vacuum Science and Technology B 27, 209, 2009). Measured with Sc alone, in other stacks: −0.05 V for a whole film of its oxide, with fixed charge taken out (Adachi et al., ECS Transactions 11(4), 157, 2007).", "limits": "There is no silicon channel, gate metal or fixed charge, and the layer was put at the interface by hand. The potentials have no explicit long-range electrostatics. PET-MAD's energies favour large dipoles more than r²SCAN's do, so it probably exaggerates differences between layers. The slab's free faces can set its gap. The melt's height is fixed by an assumed volume for each oxide, which the added thickness mostly repeats.", "note": "This is one small glass. Its step scatters from glass to glass by 0.6 to 1.2 V, depending on the layer, so only the mean of many is a prediction. A state's shares are as our DFT code divides it among the atoms, and another division would give other shares.", "caution": "Some of these results are doubtful; see the notes after them.", "zero_of_the_shifts": "The blank only adds HfO₂ to HfO₂, which should shift nothing, yet its vacuum step lies 0.26 ± 0.05 V from that of the stack with no layer, for an unknown cause. So the zero of these shifts is unsure by about that much, and those from the blank were mostly more negative than the measured ones.", "threshold_shift_of_all_cells_V": {"mean": -0.432, "standard_error": 0.078, "cells": 127, "mean_from_the_stack_with_no_layer": -0.169}, "r2SCAN": {"vacuum_step_hafnia_less_silica_eV": -1.16, "slab_gap_eV": 4.205, "highest_filled_state_shares": {"O": 0.94, "Si": 0.01, "Hf": 0.03, "Sc": 0.0, "Dy": 0.03}, "lowest_empty_state_shares": {"O": 0.41, "Si": 0.0, "Hf": 0.58, "Sc": 0.0, "Dy": 0.0}, "threshold_shift_V": -1.225, "largest_force_left_eV_per_angstrom": 0.362, "dopants": {"Dy": {"effective_coordination_number": 5.76, "oxygen_bond_angstrom": 2.266, "share_of_its_oxygens_on_Si": 0.29, "share_of_its_oxygens_on_Hf": 0.75}, "Sc": {"effective_coordination_number": 5.38, "oxygen_bond_angstrom": 2.11, "share_of_its_oxygens_on_Si": 0.27, "share_of_its_oxygens_on_Hf": 0.73}}, "Si_O_Si_bridges": 42, "oxygens_on_one_Si": 12, "O_O_bonds": 0}, "structure_from_the_learned_potentials": {"cell_angstrom": [10.5, 10.5, 29.0], "elements": "O Si Si Si O O O Si O O O Si Si O Si O Si Si Si O Si O O Si O O O Si Si O O O O O Si O O Si O O Si O O O O Si O O Si O O O O Si O Si O O O Si Si O O Si O O O O O O O O Hf O O Hf O O O O Hf O O Hf Hf O Hf O O O Hf O Hf O O O O O Hf O Hf O O O Hf O O Hf O O Hf Hf O O Hf O O O O Hf Hf O O O O Hf O Hf O O Hf O O O Hf O O O Hf O Hf O O Hf O O Sc O Dy O O O Dy O Sc O Dy O O Dy O Dy O Dy", "tags": "11100011111001000110111001011001110001011000001100101011000001110010000121212211121221122211111221212111221211112122221122111122221211222222112111111111111111111111", "positions_angstrom": [[3.914, 3.511, 12.635], [4.087, 4.524, 11.334], [6.387, 7.414, 9.092], [1.159, 3.825, 5.934], [6.919, 7.622, 5.95], [6.469, 1.469, 6.171], [10.036, 4.136, 9.868], [8.829, 3.603, 10.835], [10.015, 10.406, 12.564], [10.113, 0.975, 10.07], [4.334, 9.97, 11.508], [8.874, 3.632, 6.26], [10.361, 4.846, 8.435], [1.046, 0.316, 18.038], [3.841, 4.795, 5.738], [1.033, 4.197, 7.521], [7.846, 0.888, 6.849], [7.184, 1.228, 9.827], [4.728, 9.943, 9.902], [4.77, 3.497, 5.339], [6.981, 5.828, 11.58], [1.297, 9.704, 10.716], [9.442, 8.238, 11.469], [8.081, 8.376, 6.834], [1.217, 0.791, 8.171], [8.241, 4.824, 11.692], [1.856, 8.238, 7.352], [4.934, 9.94, 13.059], [0.593, 10.402, 9.379], [8.982, 2.022, 6.553], [10.392, 9.069, 8.803], [5.622, 5.0, 11.584], [5.479, 8.508, 9.85], [6.98, 7.0, 12.702], [2.26, 1.358, 7.068], [3.602, 4.779, 7.337], [3.718, 9.927, 8.561], [9.379, 0.972, 11.511], [2.317, 4.683, 5.146], [7.629, 2.791, 10.035], [4.552, 4.022, 14.062], [7.567, 8.204, 8.393], [1.594, 2.268, 5.919], [10.159, 4.002, 5.308], [4.715, 6.122, 5.416], [6.066, 3.047, 6.222], [3.053, 5.722, 11.455], [5.62, 0.807, 9.779], [0.318, 7.854, 7.827], [0.245, 6.421, 8.601], [1.09, 8.108, 12.883], [8.157, 9.908, 6.292], [1.519, 2.03, 15.961], [4.162, 3.597, 8.279], [9.384, 2.524, 11.948], [2.017, 3.589, 16.095], [7.372, 3.883, 5.698], [3.384, 2.216, 7.88], [7.768, 0.681, 8.434], [3.17, 9.232, 7.185], [5.41, 7.195, 6.426], [4.027, 3.817, 9.865], [7.107, 6.439, 10.104], [0.295, 9.026, 11.857], [5.585, 6.609, 7.941], [2.811, 0.039, 6.292], [4.249, 0.678, 13.858], [9.612, 7.793, 6.706], [8.996, 4.578, 7.582], [4.389, 8.449, 6.494], [5.712, 3.369, 7.794], [0.994, 4.72, 15.699], [4.151, 0.026, 23.426], [9.184, 1.437, 19.105], [5.623, 0.027, 22.041], [2.305, 0.041, 19.468], [2.858, 8.783, 23.798], [8.143, 7.025, 21.846], [8.909, 4.917, 14.451], [7.108, 3.413, 17.984], [8.473, 3.508, 19.471], [8.146, 3.526, 21.848], [7.274, 7.165, 18.096], [4.151, 3.526, 23.428], [6.735, 5.279, 22.332], [7.061, 5.255, 20.114], [2.886, 8.014, 16.561], [5.618, 7.027, 22.038], [0.052, 1.776, 23.849], [0.051, 8.778, 23.851], [10.111, 1.466, 17.245], [9.884, 3.429, 17.916], [5.652, 1.942, 18.567], [6.85, 8.704, 20.25], [4.77, 6.896, 19.362], [2.897, 0.027, 21.84], [5.299, 8.775, 23.854], [6.687, 8.877, 16.288], [9.403, 3.526, 23.429], [8.499, 2.091, 15.849], [1.484, 5.281, 22.327], [1.597, 1.878, 20.24], [9.516, 5.405, 19.565], [6.576, 0.044, 18.343], [1.488, 1.778, 22.325], [0.367, 7.03, 22.036], [3.81, 1.404, 19.113], [6.738, 1.776, 22.334], [1.99, 5.261, 20.059], [1.641, 8.769, 20.273], [8.612, 8.356, 16.877], [2.895, 7.225, 19.738], [5.623, 3.527, 22.042], [6.918, 1.843, 20.201], [1.487, 8.779, 22.324], [0.372, 0.028, 22.035], [0.049, 5.278, 23.851], [5.296, 5.278, 23.854], [4.688, 7.291, 16.73], [2.85, 3.376, 19.669], [9.401, 7.027, 23.428], [8.149, 0.02, 21.848], [4.498, 5.634, 14.154], [3.608, 9.082, 18.613], [5.195, 1.438, 16.559], [3.469, 1.133, 15.577], [2.895, 3.529, 21.844], [9.406, 0.024, 23.428], [8.109, 5.279, 23.802], [8.112, 1.779, 23.803], [8.045, 10.39, 19.713], [2.855, 5.283, 23.798], [1.948, 7.011, 17.998], [4.715, 3.738, 19.113], [6.736, 8.777, 22.332], [2.891, 7.036, 21.842], [0.37, 3.529, 22.036], [2.859, 1.78, 23.797], [4.148, 7.029, 23.427], [5.299, 1.776, 23.854], [8.285, 6.976, 19.809], [6.67, 5.442, 16.141], [8.109, 8.776, 23.804], [7.665, 3.894, 15.426], [2.314, 3.814, 17.7], [8.656, 8.082, 14.66], [5.605, 8.559, 18.317], [9.05, 10.283, 16.645], [7.047, 0.437, 15.646], [9.913, 6.858, 16.743], [2.876, 9.896, 16.0], [3.458, 3.419, 15.24], [10.362, 6.482, 14.657], [9.106, 8.765, 18.973], [8.097, 8.702, 12.826], [4.535, 8.498, 13.707], [0.517, 5.345, 17.949], [7.86, 0.456, 11.128], [6.006, 3.366, 14.377], [5.817, 5.395, 18.166], [2.054, 7.094, 15.066], [6.075, 7.132, 14.919], [6.555, 10.036, 13.422], [3.021, 7.087, 13.096]]}, "structure_after_r2SCAN": {"cell_angstrom": [10.5, 10.5, 29.0], "elements": "O Si Si Si O O O Si O O O Si Si O Si O Si Si Si O Si O O Si O O O Si Si O O O O O Si O O Si O O Si O O O O Si O O Si O O O O Si O Si O O O Si Si O O Si O O O O O O O O Hf O O Hf O O O O Hf O O Hf Hf O Hf O O O Hf O Hf O O O O O Hf O Hf O O O Hf O O Hf O O Hf Hf O O Hf O O O O Hf Hf O O O O Hf O Hf O O Hf O O O Hf O O O Hf O Hf O O Hf O O Sc O Dy O O O Dy O Sc O Dy O O Dy O Dy O Dy", "tags": "11100011111001000110111001011001110001011000001100101011000001110010000121212211121221122211111221212111221211112122221122111122221211222222112111111111111111111111", "positions_angstrom": [[3.678, 3.59, 12.572], [4.152, 4.53, 11.302], [6.359, 7.442, 9.092], [1.159, 3.825, 5.934], [6.919, 7.622, 5.95], [6.469, 1.469, 6.171], [10.09, 4.142, 9.868], [8.848, 3.663, 10.817], [10.024, 10.479, 12.561], [10.083, 1.001, 10.055], [4.065, 10.084, 11.333], [8.874, 3.632, 6.26], [10.361, 4.846, 8.435], [0.552, 0.628, 17.636], [3.841, 4.795, 5.738], [1.033, 4.197, 7.521], [7.846, 0.888, 6.849], [7.191, 1.284, 9.818], [4.715, 10.008, 9.852], [4.77, 3.497, 5.339], [6.922, 5.787, 11.57], [1.203, 9.69, 10.732], [9.103, 8.528, 11.27], [8.081, 8.376, 6.834], [1.217, 0.791, 8.171], [8.309, 4.949, 11.61], [1.856, 8.238, 7.352], [4.532, 10.017, 12.898], [0.566, 10.417, 9.378], [8.982, 2.022, 6.553], [10.392, 9.069, 8.803], [5.718, 4.745, 11.703], [5.548, 8.61, 9.878], [6.762, 7.049, 12.575], [2.26, 1.358, 7.068], [3.602, 4.779, 7.337], [3.718, 9.927, 8.561], [9.384, 1.043, 11.517], [2.317, 4.683, 5.146], [7.661, 2.844, 10.004], [4.181, 4.065, 14.075], [7.567, 8.204, 8.393], [1.594, 2.268, 5.919], [10.159, 4.002, 5.308], [4.715, 6.122, 5.416], [6.066, 3.047, 6.222], [3.318, 5.87, 11.229], [5.628, 0.86, 9.776], [0.318, 7.854, 7.827], [0.245, 6.421, 8.601], [0.663, 7.89, 12.645], [8.157, 9.908, 6.292], [0.802, 2.183, 15.476], [4.162, 3.597, 8.279], [9.405, 2.598, 11.936], [1.386, 3.685, 15.785], [7.372, 3.883, 5.698], [3.384, 2.216, 7.88], [7.768, 0.681, 8.434], [3.17, 9.232, 7.185], [5.41, 7.195, 6.426], [4.069, 3.774, 9.861], [6.919, 6.351, 10.073], [0.047, 9.054, 11.759], [5.585, 6.609, 7.941], [2.811, 0.039, 6.292], [3.851, 0.734, 13.725], [9.612, 7.793, 6.706], [8.996, 4.578, 7.582], [4.389, 8.449, 6.494], [5.712, 3.369, 7.794], [0.453, 4.891, 15.406], [3.497, 0.222, 23.068], [8.62, 1.766, 18.778], [4.969, 0.223, 21.684], [1.7, 0.236, 19.138], [2.204, 8.98, 23.441], [7.489, 7.222, 21.489], [8.432, 5.082, 14.328], [6.381, 3.54, 17.656], [7.74, 3.717, 19.136], [7.493, 3.722, 21.49], [6.716, 7.407, 17.779], [3.497, 3.723, 23.071], [6.081, 5.476, 21.975], [6.405, 5.432, 19.74], [2.375, 8.11, 16.23], [4.964, 7.224, 21.681], [-0.602, 1.972, 23.492], [-0.602, 8.974, 23.494], [9.49, 1.684, 16.868], [8.914, 3.77, 17.228], [4.948, 2.113, 18.271], [6.247, 8.96, 19.883], [4.177, 7.149, 19.058], [2.244, 0.224, 21.483], [4.645, 8.972, 23.496], [6.165, 9.085, 15.948], [8.749, 3.722, 23.072], [7.97, 2.101, 15.399], [0.831, 5.477, 21.969], [0.9, 2.062, 19.892], [8.873, 5.537, 19.221], [6.027, 0.282, 17.977], [0.834, 1.975, 21.968], [-0.287, 7.226, 21.678], [3.256, 1.594, 19.153], [6.084, 1.973, 21.976], [1.34, 5.453, 19.717], [1.024, 8.965, 19.903], [8.084, 8.569, 16.558], [2.292, 7.423, 19.395], [4.969, 3.724, 21.684], [6.291, 2.055, 19.855], [0.833, 8.975, 21.967], [-0.282, 0.225, 21.678], [-0.604, 5.474, 23.494], [4.642, 5.474, 23.497], [4.213, 7.465, 16.437], [2.193, 3.542, 19.364], [8.747, 7.224, 23.071], [7.495, 0.217, 21.491], [4.138, 5.685, 14.061], [3.001, 9.307, 18.215], [4.307, 1.396, 16.416], [2.701, 1.169, 15.267], [2.242, 3.725, 21.487], [8.752, 0.221, 23.07], [7.455, 5.476, 23.445], [7.458, 1.975, 23.446], [7.505, 10.612, 19.333], [2.202, 5.479, 23.44], [1.446, 7.077, 17.642], [3.965, 3.95, 18.566], [6.082, 8.974, 21.974], [2.237, 7.233, 21.485], [-0.284, 3.726, 21.679], [2.205, 1.976, 23.44], [3.494, 7.225, 23.069], [4.646, 1.973, 23.497], [7.71, 7.174, 19.47], [6.285, 5.659, 15.945], [7.455, 8.973, 23.447], [7.391, 4.052, 15.519], [1.454, 3.758, 17.438], [8.266, 8.323, 14.429], [5.043, 8.789, 17.991], [8.456, 10.498, 16.568], [6.303, 0.705, 15.39], [9.443, 7.105, 16.483], [2.083, 9.919, 15.514], [2.898, 3.526, 15.086], [9.911, 6.637, 14.384], [8.572, 8.938, 18.761], [7.704, 8.881, 12.601], [4.092, 8.56, 13.474], [-0.095, 5.501, 17.633], [7.839, 0.557, 11.165], [5.545, 3.363, 14.59], [5.17, 5.632, 17.811], [1.659, 7.069, 14.799], [5.682, 7.248, 14.672], [6.133, 10.13, 13.23], [2.691, 7.049, 12.868]]}, "notes_on_the_results": {"known_limit": "Where our DFT code holds a lanthanide's 4f shell in the core, it uses pslibrary's PAW files with an added f projector. That projector was set by agreement with VASP, so a repeat in VASP isn't wholly independent. "}, "run_times": ["melt and quench of 2 cells with the learned potential PET-MAD, 64 runs (164 atoms): 2,870 to 5,125 s each on 4 vCPUs (AMD EPYC).", "r²SCAN relaxation in our DFT code, 128 runs (164 atoms): 122 to 1,159 s each on 16 vCPUs (AMD EPYC, Intel Xeon).", "HSE06 single point in our DFT code, 4 runs (164 atoms): 461 to 818 s each on 16 vCPUs (AMD EPYC, Intel Xeon)."]}